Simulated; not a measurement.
{"material": "amorphous Hf₈₂Ta₁₈ oxide", "family": "optical oxide films and glasses", "design": {"base": "Hf", "second": "Ta", "second_percent": 18, "third": null, "third_percent": 0, "fourth": null, "fourth_percent": 0}, "nominal_atomic_percent": {"Hf": 26.54, "O": 67.64, "Ta": 5.83}, "method": "One cell of this glass, which learned potentials quenched from the melt and DFT then relaxed. One cell's values scatter about the glass's. Springs kept the hot anions from pairing. So fast a quench leaves more disorder than a real glass has, and the composition may really crystallise or unmix. VASP then calculated the cells in r²SCAN+rVV10 at one k-point, without spin. A learned potential proposes how the ions follow a strain or a field, and directions in which it slides are pinned. That can leave one cell's modulus a fifth too high. The moduli are Voigt's averages, an upper bound. Neighbours are counted within 1.32 times the cation's usual distance to its three nearest anions, and their means are over the cations. The mean bond length averages each kind of bond's median. The formation energy is from the elements' crystals and molecules, with no correction. The electrons' responses are plain r²SCAN's. The spectrum is of independent electrons on a finer mesh, with the empty bands raised by HSE06's shift. Tauc's line is fitted where α is 30,000 to 200,000 per cm, and no gap is given where it ends well below the cells' lowest transitions. The index is at 633 nm, from ε∞ in a finite field, with that spectrum's dispersion.", "check_against_measurements": {"summary": "Against measurements on dense films and bulk glasses of oxides and oxynitrides, this method's mean error, and its root-mean-square error in a change, were: density 1% low and 5% (45 cases); Young's modulus 18% low and 21% (29 cases); index 1% high and 3% (34 cases); dielectric constant κ 3% low and 37% (76 cases); Tauc gap 13% low and 23% (31 cases, and 1 with no value). Over amorphous materials of all sorts, they were 1% high and 2% for 50 bond lengths, and 1% high and 13% for 53 coordination numbers. No formation energy or thermal conductivity was compared.", "properties": {"density": {"bar": "met", "least_change_taken_as_resolved": "12%"}, "Young's modulus": {"bar": "missed, with an error in a change of 21% (23% among films), against a bar of 11% and 64% for predicting no change", "least_change_taken_as_resolved": "26%"}, "refractive index": {"bar": "missed, with an error in a change of 4.1% among films, against a bar of 3.5% and 19% for predicting no change", "least_change_taken_as_resolved": "7%"}, "dielectric constant κ": {"bar": "missed, with an error in a change of 37% (45% among films), against a bar of 15% and 90% for predicting no change", "least_change_taken_as_resolved": "57%"}, "Tauc gap": {"bar": "missed, with an error in a change of 23%, against a bar of 9% and 39% for predicting no change", "least_change_taken_as_resolved": "26%"}, "mean bond length": {"bar": "missed, with an error in a change of 2.7% among films, against a bar of 2% and 22% for predicting no change", "least_change_taken_as_resolved": "4%"}, "mean coordination number": {"bar": "missed, with an error in a change of 13% (15% among films), against a bar of 10% and 69% for predicting no change", "least_change_taken_as_resolved": "17%"}}}, "atoms_in_the_cell": {"Hf": 27, "O": 69, "Ta": 6}, "density_g_per_cm3": 8.977, "youngs_modulus_gpa": 110.785, "mean_coordination": 6.091, "mean_bond_length_angstrom": 2.078, "formation_energy_ev_per_atom": -3.554, "static_dielectric_constant": 18.074, "refractive_index": 2.084, "tauc_gap_ev": 5.109, "bulk_modulus_gpa": 94.489, "shear_modulus_gpa": 42.46, "electronic_dielectric_constant": 4.207, "hse06_gap_between_levels_at_gamma_ev": 4.938, "failures": [], "structure_from_the_learned_potential": {"cubic_cell_side_angstrom": 10.919, "positions_angstrom": {"Hf": [[1.227, 4.204, 5.873], [10.703, 6.089, 3.373], [5.28, 2.942, 8.651], [3.301, 1.526, 5.648], [6.564, 0.539, 7.198], [0.535, 0.613, 7.254], [1.329, 3.581, 1.584], [5.269, 9.776, 1.424], [9.362, 2.829, 2.634], [4.832, 6.014, 6.644], [9.53, 4.782, 10.781], [6.734, 6.955, 0.227], [6.509, 1.52, 3.675], [6.138, 8.377, 7.844], [6.958, 5.383, 3.308], [9.284, 1.935, 9.48], [8.205, 6.273, 6.068], [1.46, 3.317, 8.989], [4.05, 3.874, 3.186], [3.329, 6.975, 2.098], [3.844, 1.743, 0.716], [9.364, 9.477, 5.845], [8.188, 8.772, 2.932], [10.881, 7.96, 8.357], [6.601, 3.36, 0.822], [3.511, 0.032, 8.87], [8.373, 9.844, 10.236]], "O": [[5.715, 2.08, 10.432], [0.085, 4.111, 3.26], [8.242, 8.092, 4.806], [6.25, 5.144, 10.796], [2.551, 5.073, 2.299], [7.56, 9.681, 6.922], [6.995, 2.525, 7.642], [9.506, 7.56, 7.016], [6.407, 5.473, 5.227], [10.356, 9.858, 7.754], [5.007, 10.907, 5.502], [7.749, 0.404, 9.125], [4.526, 4.51, 7.849], [7.506, 1.067, 5.486], [8.138, 3.044, 4.285], [8.849, 5.75, 4.111], [4.434, 7.443, 7.935], [9.956, 7.791, 2.232], [1.512, 7.803, 7.267], [6.129, 3.571, 2.912], [3.326, 2.013, 9.47], [8.279, 4.475, 1.744], [1.704, 7.234, 3.403], [7.359, 9.551, 1.01], [5.257, 10.175, 8.288], [2.44, 10.856, 7.173], [4.847, 2.294, 4.503], [6.403, 9.878, 3.394], [1.849, 7.584, 0.739], [8.622, 4.509, 6.838], [1.524, 4.77, 7.699], [6.835, 6.523, 7.492], [8.103, 3.347, 10.262], [0.024, 6.481, 9.757], [10.299, 8.953, 10.317], [9.337, 10.175, 3.698], [0.405, 6.019, 5.306], [1.821, 10.05, 9.758], [10.775, 1.436, 2.99], [10.515, 0.316, 5.517], [10.374, 3.726, 9.216], [7.721, 1.79, 1.989], [5.119, 0.838, 2.126], [10.467, 3.116, 5.649], [7.116, 7.108, 2.25], [2.069, 0.441, 4.418], [0.01, 5.604, 1.271], [4.555, 3.559, 1.126], [3.107, 6.133, 5.597], [10.336, 3.075, 0.837], [9.471, 1.603, 7.498], [3.112, 8.913, 5.237], [0.296, 8.872, 4.938], [8.739, 6.652, 0.02], [1.732, 2.322, 6.937], [1.716, 1.406, 0.585], [1.936, 4.066, 10.704], [4.624, 1.534, 7.391], [0.709, 10.069, 1.816], [5.632, 8.026, 5.678], [7.115, 8.359, 9.609], [4.898, 7.828, 0.723], [2.788, 3.453, 4.898], [2.79, 2.46, 2.414], [0.44, 1.344, 9.218], [4.051, 8.89, 2.841], [4.85, 5.858, 2.995], [9.678, 0.44, 10.9], [4.179, 10.665, 10.904]], "Ta": [[4.86, 9.283, 4.615], [0.423, 10.747, 3.699], [0.696, 10.9, 0.07], [8.708, 2.8, 6.147], [1.807, 7.579, 5.393], [0.036, 7.422, 0.543]]}}, "structure_relaxed_by_dft": {"cubic_cell_side_angstrom": 10.904, "positions_angstrom": {"Hf": [[1.22, 4.194, 5.853], [10.691, 6.092, 3.369], [5.272, 2.951, 8.65], [3.298, 1.529, 5.654], [6.561, 0.543, 7.195], [0.523, 0.617, 7.252], [1.317, 3.565, 1.589], [5.255, 9.768, 1.425], [9.349, 2.837, 2.658], [4.833, 5.999, 6.617], [9.525, 4.779, 10.762], [6.728, 6.956, 0.225], [6.489, 1.523, 3.675], [6.126, 8.365, 7.821], [6.954, 5.362, 3.3], [9.278, 1.939, 9.49], [8.209, 6.259, 6.059], [1.469, 3.324, 8.968], [4.042, 3.879, 3.188], [3.323, 6.961, 2.078], [3.834, 1.745, 0.716], [9.353, 9.458, 5.838], [8.168, 8.763, 2.928], [10.879, 7.945, 8.35], [6.596, 3.34, 0.824], [3.518, 0.041, 8.857], [8.361, 9.829, 10.213]], "O": [[5.703, 2.062, 10.422], [0.088, 4.108, 3.264], [8.229, 8.076, 4.798], [6.244, 5.138, 10.802], [2.54, 5.066, 2.296], [7.549, 9.667, 6.907], [6.985, 2.534, 7.62], [9.505, 7.546, 7.008], [6.402, 5.462, 5.221], [10.35, 9.84, 7.748], [5.003, 0.012, 5.481], [7.746, 0.412, 9.105], [4.501, 4.489, 7.81], [7.508, 1.06, 5.476], [8.093, 3.064, 4.286], [8.842, 5.735, 4.106], [4.424, 7.42, 7.914], [9.941, 7.779, 2.239], [1.528, 7.8, 7.263], [6.116, 3.554, 2.905], [3.314, 2.029, 9.452], [8.27, 4.46, 1.751], [1.711, 7.224, 3.396], [7.341, 9.522, 1.001], [5.259, 10.162, 8.275], [2.444, 10.871, 7.163], [4.854, 2.322, 4.526], [6.394, 9.862, 3.383], [1.85, 7.557, 0.72], [8.629, 4.506, 6.847], [1.511, 4.785, 7.679], [6.833, 6.516, 7.477], [8.086, 3.35, 10.247], [0.002, 6.459, 9.741], [10.284, 8.937, 10.302], [9.33, 10.162, 3.689], [0.396, 6.019, 5.303], [1.814, 10.029, 9.728], [10.764, 1.434, 2.976], [10.499, 0.316, 5.511], [10.365, 3.721, 9.206], [7.717, 1.784, 1.995], [5.109, 0.842, 2.136], [10.44, 3.102, 5.615], [7.122, 7.091, 2.244], [2.073, 0.445, 4.415], [0.004, 5.588, 1.278], [4.55, 3.557, 1.124], [3.102, 6.106, 5.563], [10.304, 3.061, 0.837], [9.469, 1.607, 7.499], [3.104, 8.913, 5.242], [0.301, 8.858, 4.915], [8.734, 6.655, 0.042], [1.708, 2.332, 6.922], [1.717, 1.398, 0.587], [1.925, 4.056, 10.697], [4.623, 1.525, 7.403], [0.718, 10.043, 1.813], [5.618, 8.011, 5.662], [7.117, 8.345, 9.585], [4.896, 7.822, 0.726], [2.777, 3.434, 4.888], [2.792, 2.453, 2.414], [0.441, 1.347, 9.221], [4.034, 8.878, 2.834], [4.852, 5.853, 2.986], [9.662, 0.427, 10.892], [4.176, 10.656, 10.883]], "Ta": [[4.842, 9.282, 4.606], [0.426, 10.721, 3.694], [0.693, 10.88, 0.06], [8.686, 2.793, 6.147], [1.809, 7.561, 5.391], [0.025, 7.407, 0.546]]}}, "run_times": ["melt and quench on the learned potential PET-MAD-S 1.6, 6 runs (102 atoms): 4,979 to 10,414 s each on 4 vCPUs (AMD EPYC).", "r²SCAN+rVV10 relaxation in VASP, 6 runs (102 atoms): 305 to 1,358 s each on 16 vCPUs (AMD EPYC, Intel Xeon).", "r²SCAN response to a field in VASP, 4 runs (102 atoms): 1,003 to 1,669 s each on 16 vCPUs (AMD EPYC, Intel Xeon).", "r²SCAN+rVV10 force constants in VASP, 4 runs (102 atoms): 524 to 686 s each on 16 vCPUs (AMD EPYC, Intel Xeon).", "r²SCAN+rVV10 elastic constants in VASP, 6 runs (102 atoms): 824 to 1,293 s each on 16 vCPUs (AMD EPYC, Intel Xeon).", "HSE06 levels in VASP, 4 runs (102 atoms): 230 to 317 s each on 16 vCPUs (AMD EPYC, Intel Xeon).", "r²SCAN optical spectrum in VASP, 4 runs (102 atoms): 534 to 1,131 s each on 16 vCPUs (AMD EPYC, Intel Xeon)."]}